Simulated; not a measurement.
{"formula": "Ca3MgO4", "space_group": "Cmmm", "property": "point defect", "of": {"defect": "interstitial Mg"}, "method": {"name": "HSE06 supercell at one k-point, with the atoms held where r²SCAN left them after a search in PBEsol, and corrected for its size", "program": "VASP 6.6.1, with our DFT code for the band gap and the permittivities, and pydefect 0.10.1 for the correction"}, "notes": ["Charges from +2 to 0 were calculated, in a supercell of 72 atoms whose images lie 9.9 Å apart. There, at one mean-value k-point, away from Γ, VASP relaxed six defect structures with PBEsol, and then, with r²SCAN, the best at each charge that the defect held. A relaxation stops, often at its first step in the second functional, once it is predicted to gain under 4 meV more in the first or 8 meV in the second, and that gain is counted. One that runs out of steps may have up to 50 meV left. The size correction (after Kumagai and Oba) uses a static permittivity of 16.3 to 19.0 by axis.", "Only its likeliest places were calculated, so a lower one may have been missed. Only the nearest neighbours are listed, so longer bonds may be left out.", "The remaining notes are on the crystal's structure and ground state.", "The gap in r²SCAN is typically 20 to 30% too narrow, by our tests."], "caution": "Some of these results are doubtful; see the notes after them.", "values": {"host_band_gap_eV": 5.61, "stable_charges": null, "transition_levels": [{"charges": "+2/+1", "above_valence_band_eV": null, "below_conduction_band_eV": null}, {"charges": "+1/0", "above_valence_band_eV": null, "below_conduction_band_eV": null}]}, "structure": {"cell": {"a": 6.602, "b": 9.329, "c": 3.302}, "sites": [["Ca", "2a", 0, 0, 0], ["Ca", "4f", 0.25, 0.25, 0.5], ["Mg", "2b", 0.5, 0, 0], ["O", "4h", 0.2641, 0, 0.5], ["O", "4i", 0, 0.2577, 0]], "relaxed_in": "r²SCAN", "starting_structure": "a calculated one from the Alexandria database"}, "ground_state": {"method": "r²SCAN", "program": "our DFT code", "energy_above_hull_meV_per_atom": 85, "magnetic_order": "none"}, "notes_on_the_results": {"notes": ["VASP then ran HSE06 on two of the defect's structures and on the perfect cell, with the atoms held. Those are the states that were stable in r²SCAN or might become so, and the hybrid hasn't tested any other charge. The valence-band top is the perfect cell's highest level, moved by r²SCAN's step from its k-point to the true top, and the gap of 5.6 eV is HSE06's by our DFT code.", "As the Fermi level rises through the gap, the defect's charge seems to go from +2 to +1, then 0. (+2/+1) isn't settled: at a charge of +1, the search for a trapped electron found only one that has at most a quarter of its orbital on any one atom, and whose depth this method can't give. Such a carrier can still be a small polaron that one atom shares with its neighbours. By r²SCAN or r²SCAN+rVV10, with the self-interaction taken out, most that we examined had over two thirds of their orbital on seven atoms. (+1/0) isn't settled: at a charge of +1, the search for a trapped electron found only one that has at most a quarter of its orbital on any one atom, and whose depth this method can't give. It isn't known whether the defect can turn negative.", "Counting from the valence-band top, the study from r²SCAN's energies, in the same gap, has (+2/+1) not settled; (+1/0) not settled. Not all of that study's levels are settled.", "At a charge of +2, it has 4 O at 1.89 to 1.94 Å.", "In HSE06 some of the charge is in a band at a charge of +1, so that state is left out.", "These further numbers aren't settled. A state at a charge of +1 isn't counted, since some of the charge is in a band. If it is counted, then by HSE06's own states, at +2 and +1, (+2/+1) lies 0.17 eV below the conduction-band bottom. The energy of an electron in a wide orbital depends on the cell. At its one k-point, the perfect crystal's lowest empty level lies 0.39 eV above the conduction-band bottom, and the electron gains up to 0.14 eV by exchange with itself.", "HSE06 often makes so wide a gap too narrow, by a few tenths of an eV or, in the widest, by over 2 eV, so levels may lie further from one edge or both than is given, and one just inside the true gap may be missed."], "on_the_method": {"known_error": "This sort of defect wasn't checked systematically, but donors' levels deeper than 0.1 eV were 0.3 eV from measured ones on average, and anion vacancies' 0.5 eV."}}, "run_times": {"this_property": ["Our DFT code, r²SCAN single point (8 atoms, 96 k-points): 4 s on 4 vCPUs (AMD EPYC).", "Our DFT code, HSE06 single point with band energies (8 atoms, 54 k-points, bands at 1 k-point): 13 s on 16 vCPUs (AMD EPYC).", "Our DFT code, r²SCAN single point with band energies (8 atoms, 225 k-points, bands at 4 k-points): 6 s on 4 vCPUs (AMD EPYC).", "Our DFT code, r²SCAN DFPT Γ-point phonons, permittivity and Born charges with their ground state (8 atoms, 96 k-points, further k-points of its own for the field's response): 14 s on 16 vCPUs (AMD EPYC).", "pydefect, finite-size charge corrections, 10 runs: 2 to 4 s each on 4 vCPUs (AMD EPYC), summing to 26 s.", "Its runs, timed or not, include those on the perfect crystal, and the semilocal search for the defect's structures."]}}